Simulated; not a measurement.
{"material": "amorphous SiO₂/largely crystalline HfO₂ with an oxide layer of 75% Pb and 25% Ta", "family": "dipole layers between amorphous silica and largely crystalline hafnia", "design": {"dopant": "Pb", "codopant": "Ta", "share": 25}, "added_cations_1e14_per_cm2": {"Pb": 5.44, "Ta": 1.81}, "method": "Learned potentials made this structure. NEP89 quenched the two films, and PET-MAD relaxed them, and then, with every mass set to 25 u, melted the middle of the stack at 5000 K, held it at 3200 K for 4.5 ps, cooled it to 1400 K in 9 ps and then to 100 K, and relaxed it. r²SCAN at 500 eV (PAW, Γ point, dipole correction) then relaxed it for up to 12 steps, towards 0.12 eV/Å. Atoms tagged 0 stayed where the potentials put them, and those tagged 2 moved as one body. The undoped stacks' and crystalline oxides' values were calculated beforehand in the DFT code, with the same PAW files. A threshold shift is the vacuum step of a blank, which is the same stack with a layer of HfO₂, less this stack's.", "check_against_measurements": "This method missed its check: for six elements, differences between mean shifts were 0.32 V off, where 0.25 was allowed and predicting no change gives 0.44. That supports a large change's direction, and not its size. The other quantities are unchecked. No measured shift was compared for Pb.", "limits": "There is no silicon channel, gate metal or fixed charge, and the layer was put at the interface by hand. The potentials have no explicit long-range electrostatics. PET-MAD's energies favour large dipoles more than r²SCAN's do, so it probably exaggerates differences between layers. The slab's free faces can set its gap. The melt's height is fixed by an assumed volume for each oxide, which the added thickness mostly repeats.", "note": "This is one small glass. Its step scatters from glass to glass by 0.6 to 1.2 V, depending on the layer, so only the mean of many is a prediction. A state's shares are as the DFT code divides it among the atoms, and another division would give other shares.", "zero_of_the_shifts": "The blank only adds HfO₂ to HfO₂, which should shift nothing, yet its vacuum step lies 0.26 ± 0.05 V from that of the stack with no layer, for an unknown cause. So the zero of these shifts is unsure by about that much, and those from the blank were mostly more negative than the measured ones.", "threshold_shift_of_all_cells_V": {"mean": -0.718, "standard_error": 0.073, "cells": 128, "mean_from_the_stack_with_no_layer": -0.453}, "r2SCAN": {"vacuum_step_hafnia_less_silica_eV": -0.685, "slab_gap_eV": 3.846, "highest_filled_state_shares": {"O": 0.69, "Si": 0.02, "Hf": 0.01, "Pb": 0.27, "Ta": 0.01}, "lowest_empty_state_shares": {"O": 0.4, "Si": 0.03, "Hf": 0.01, "Pb": 0.56, "Ta": 0.0}, "threshold_shift_V": -1.017, "largest_force_left_eV_per_angstrom": 0.138, "dopants": {"Pb": {"effective_coordination_number": 3.14, "oxygen_bond_angstrom": 2.315, "share_of_its_oxygens_on_Si": 0.68, "share_of_its_oxygens_on_Hf": 0.32}, "Ta": {"effective_coordination_number": 4.6, "oxygen_bond_angstrom": 1.904, "share_of_its_oxygens_on_Si": 0.3, "share_of_its_oxygens_on_Hf": 0.6}}, "Si_O_Si_bridges": 42, "oxygens_on_one_Si": 12, "O_O_bonds": 0}, "structure_from_the_learned_potentials": {"cell_angstrom": [10.5, 10.5, 29.0], "elements": "O O O O O Si Si Si Si O Si Si O O O O O O O O Si Si O O Si Si O O O O Si O O Si Si O O Si O O Si Si Si Si O Si O O O O O O Si Si O O O Si O O O O O Si O O O O O Si O O Hf O Hf Hf Hf Hf O O O O O O O O O O O Hf O O O O O O O O O O O O O O Hf Hf Hf O O O O O Hf Hf Hf O O O O O Hf Hf Hf Hf Hf Hf O Hf O Hf Hf O O O O O Hf Hf O O Hf O O O O Pb O Ta O Ta O O Pb O O O Pb O Pb Pb O O Pb", "tags": "0110100111100100111001010110001111000011111110111000011100000000001110012211112111212112212221211212122112122121212112121221222211221111212221121111111111111111111", "positions_angstrom": [[1.5, 6.109, 8.354], [0.197, 1.504, 11.412], [9.73, 9.654, 11.723], [9.453, 1.032, 5.028], [0.573, 7.41, 12.395], [4.208, 8.184, 6.033], [9.647, 2.476, 5.822], [1.452, 3.464, 15.401], [10.104, 8.116, 11.336], [3.972, 9.37, 10.558], [7.622, 3.976, 9.292], [3.072, 6.487, 8.221], [7.533, 4.379, 7.724], [9.086, 3.354, 9.727], [8.498, 3.562, 5.409], [2.8, 2.696, 7.347], [2.142, 1.574, 9.584], [9.413, 4.886, 11.841], [7.314, 5.254, 10.302], [9.347, 2.106, 7.386], [7.524, 4.675, 6.137], [10.09, 4.394, 10.428], [7.769, 8.031, 7.466], [7.231, 5.942, 12.934], [6.704, 9.218, 7.496], [0.154, 6.873, 8.702], [8.622, 7.391, 11.286], [3.265, 4.152, 5.262], [8.193, 6.123, 5.753], [9.105, 8.671, 5.226], [1.538, 2.224, 10.92], [5.417, 5.189, 14.526], [9.211, 0.436, 9.498], [6.655, 1.954, 11.159], [9.963, 10.041, 5.539], [0.976, 9.902, 5.02], [5.645, 8.907, 6.311], [2.952, 1.328, 8.211], [5.783, 0.631, 10.82], [6.076, 2.852, 12.324], [8.126, 5.894, 11.592], [2.649, 1.44, 13.582], [9.409, 0.594, 11.079], [6.194, 6.532, 14.144], [1.086, 3.809, 10.69], [2.338, 2.895, 5.79], [8.102, 1.33, 11.675], [3.561, 6.53, 9.747], [9.889, 5.658, 9.445], [3.351, 7.867, 7.386], [0.69, 3.065, 5.658], [9.98, 10.101, 7.161], [4.397, 5.188, 5.9], [4.952, 10.293, 9.71], [5.948, 9.192, 8.946], [9.545, 5.09, 18.292], [5.934, 4.643, 5.697], [2.359, 10.478, 5.635], [3.961, 5.355, 7.469], [3.424, 9.337, 5.213], [2.252, 0.192, 7.267], [2.692, 1.472, 5.04], [4.458, 0.77, 8.475], [8.807, 7.499, 6.359], [10.143, 7.243, 7.223], [4.354, 6.725, 5.286], [0.17, 8.083, 9.778], [2.633, 2.107, 12.088], [6.663, 2.753, 9.717], [9.003, 0.622, 7.943], [7.481, 0.161, 7.513], [4.051, 1.986, 14.29], [3.926, 5.046, 23.552], [5.076, 3.295, 23.976], [8.159, 8.566, 19.871], [5.584, 3.427, 18.668], [0.23, 6.751, 18.582], [0.28, 10.354, 18.595], [10.326, 3.305, 23.98], [1.527, 10.235, 20.283], [4.07, 3.323, 20.078], [1.525, 3.365, 20.289], [2.634, 3.303, 23.927], [1.603, 8.487, 18.238], [5.396, 5.046, 22.163], [1.526, 5.105, 18.341], [2.773, 3.161, 16.331], [5.395, 8.548, 22.16], [10.322, 10.304, 23.975], [5.373, 10.4, 18.45], [7.88, 10.302, 23.926], [7.922, 8.552, 21.969], [5.397, 1.55, 22.158], [8.342, 9.564, 15.74], [2.631, 10.3, 23.923], [9.486, 8.628, 18.28], [4.481, 8.502, 18.312], [2.675, 1.555, 21.968], [9.454, 1.477, 18.119], [2.673, 8.554, 21.963], [0.516, 10.313, 16.519], [5.073, 10.298, 23.973], [5.07, 6.796, 23.975], [6.826, 5.091, 18.403], [5.495, 6.744, 18.739], [1.261, 10.305, 22.45], [2.851, 1.643, 19.879], [7.924, 5.051, 21.971], [10.322, 6.801, 23.976], [4.04, 6.817, 20.163], [7.879, 6.805, 23.926], [10.137, 7.192, 16.414], [6.514, 3.299, 22.451], [8.163, 1.531, 19.8], [1.264, 3.305, 22.452], [6.711, 10.11, 20.123], [6.763, 6.86, 20.326], [7.926, 1.554, 21.97], [9.289, 10.328, 20.092], [7.883, 3.302, 23.927], [2.898, 5.068, 19.833], [3.923, 8.548, 23.549], [9.174, 8.551, 23.554], [8.227, 5.036, 19.854], [6.51, 6.798, 22.451], [9.177, 5.051, 23.555], [2.629, 6.803, 23.919], [3.929, 1.548, 23.551], [0.192, 3.282, 16.406], [0.263, 3.364, 18.492], [6.512, 10.3, 22.45], [0.145, 8.554, 22.164], [4.338, 5.116, 18.318], [6.812, 3.328, 20.317], [5.694, 3.109, 16.505], [4.953, 0.182, 16.329], [9.177, 1.554, 23.555], [2.932, 8.549, 19.819], [0.147, 1.557, 22.164], [2.674, 5.048, 21.966], [1.259, 6.802, 22.447], [1.515, 6.845, 20.27], [2.788, 10.344, 13.715], [0.145, 5.052, 22.162], [9.308, 3.243, 19.97], [1.529, 8.553, 15.808], [9.309, 6.826, 20.077], [8.387, 7.987, 16.534], [7.219, 7.009, 15.357], [4.29, 2.01, 16.198], [1.49, 4.807, 14.544], [6.685, 1.556, 18.444], [9.508, 1.224, 15.726], [1.459, 1.59, 18.468], [5.229, 7.706, 13.612], [7.057, 8.132, 18.032], [5.169, 7.477, 10.746], [4.002, 10.389, 19.917], [2.126, 5.847, 12.726], [5.064, 9.958, 13.734], [1.391, 2.11, 14.401], [4.168, 1.7, 18.189], [6.902, 3.626, 14.185]]}, "structure_after_r2SCAN": {"cell_angstrom": [10.5, 10.5, 29.0], "elements": "O O O O O Si Si Si Si O Si Si O O O O O O O O Si Si O O Si Si O O O O Si O O Si Si O O Si O O Si Si Si Si O Si O O O O O O Si Si O O O Si O O O O O Si O O O O O Si O O Hf O Hf Hf Hf Hf O O O O O O O O O O O Hf O O O O O O O O O O O O O O Hf Hf Hf O O O O O Hf Hf Hf O O O O O Hf Hf Hf Hf Hf Hf O Hf O Hf Hf O O O O O Hf Hf O O Hf O O O O Pb O Ta O Ta O O Pb O O O Pb O Pb Pb O O Pb", "tags": "0110100111100100111001010110001111000011111110111000011100000000001110012211112111212112212221211212122112122121212112121221222211221111212221121111111111111111111", "positions_angstrom": [[1.5, 6.109, 8.354], [0.168, 1.589, 11.34], [9.746, 9.703, 11.719], [9.453, 1.032, 5.028], [0.615, 7.468, 12.363], [4.208, 8.184, 6.033], [9.647, 2.476, 5.822], [1.185, 3.539, 15.204], [10.135, 8.166, 11.322], [4.054, 9.414, 10.657], [7.594, 4.002, 9.294], [3.072, 6.487, 8.221], [7.533, 4.379, 7.724], [9.057, 3.39, 9.701], [8.498, 3.562, 5.409], [2.8, 2.696, 7.347], [2.097, 1.56, 9.544], [9.381, 4.924, 11.812], [7.313, 5.312, 10.259], [9.347, 2.106, 7.386], [7.524, 4.675, 6.137], [10.043, 4.455, 10.386], [7.769, 8.031, 7.466], [7.113, 6.02, 12.818], [6.704, 9.218, 7.496], [0.168, 6.906, 8.699], [8.653, 7.437, 11.273], [3.265, 4.152, 5.262], [8.193, 6.123, 5.753], [9.105, 8.671, 5.226], [1.481, 2.326, 10.805], [5.15, 5.241, 14.261], [9.181, 0.44, 9.497], [6.655, 1.997, 11.205], [9.963, 10.041, 5.539], [0.976, 9.902, 5.02], [5.645, 8.907, 6.311], [2.952, 1.328, 8.211], [5.817, 0.666, 10.798], [6.04, 2.816, 12.403], [8.117, 5.952, 11.562], [2.347, 1.517, 13.388], [9.403, 0.634, 11.071], [5.916, 6.586, 13.874], [1.049, 3.891, 10.535], [2.338, 2.895, 5.79], [8.108, 1.377, 11.676], [3.541, 6.559, 9.748], [9.847, 5.721, 9.416], [3.351, 7.867, 7.386], [0.69, 3.065, 5.658], [9.98, 10.101, 7.161], [4.397, 5.188, 5.9], [4.985, 10.314, 9.71], [5.93, 9.204, 8.928], [9.132, 5.2, 18.032], [5.934, 4.643, 5.697], [2.359, 10.478, 5.635], [3.961, 5.355, 7.469], [3.424, 9.337, 5.213], [2.252, 0.192, 7.267], [2.692, 1.472, 5.04], [4.458, 0.77, 8.475], [8.807, 7.499, 6.359], [10.143, 7.243, 7.223], [4.354, 6.725, 5.286], [0.198, 8.127, 9.758], [2.569, 2.318, 11.972], [6.622, 2.814, 9.769], [9.003, 0.622, 7.943], [7.481, 0.161, 7.513], [3.762, 1.891, 14.127], [3.502, 5.167, 23.3], [4.652, 3.416, 23.725], [7.751, 8.693, 19.63], [5.173, 3.547, 18.444], [-0.183, 6.861, 18.326], [-0.116, 10.472, 18.336], [9.901, 3.426, 23.729], [1.106, 10.344, 20.026], [3.658, 3.447, 19.851], [1.106, 3.491, 20.025], [2.209, 3.423, 23.676], [1.179, 8.588, 17.99], [4.972, 5.167, 21.911], [1.121, 5.226, 18.074], [2.474, 3.16, 16.126], [4.971, 8.669, 21.909], [9.898, 10.424, 23.724], [4.988, 10.48, 18.268], [7.456, 10.423, 23.675], [7.498, 8.673, 21.717], [4.972, 1.67, 21.906], [7.993, 9.716, 15.473], [2.207, 10.42, 23.672], [9.064, 8.759, 18.019], [4.037, 8.606, 18.102], [2.251, 1.675, 21.717], [9.06, 1.594, 17.848], [2.249, 8.674, 21.712], [0.174, 10.418, 16.256], [4.649, 10.419, 23.722], [4.646, 6.917, 23.724], [6.416, 5.217, 18.148], [5.067, 6.87, 18.507], [0.837, 10.425, 22.199], [2.45, 1.755, 19.636], [7.5, 5.171, 21.72], [9.897, 6.922, 23.725], [3.624, 6.922, 19.933], [7.455, 6.926, 23.675], [9.702, 7.326, 16.148], [6.09, 3.419, 22.199], [7.772, 1.649, 19.558], [0.84, 3.426, 22.201], [6.311, 10.225, 19.926], [6.351, 6.982, 20.072], [7.501, 1.675, 21.718], [8.89, 10.447, 19.836], [7.459, 3.423, 23.676], [2.48, 5.184, 19.583], [3.499, 8.668, 23.298], [8.75, 8.672, 23.303], [7.811, 5.159, 19.597], [6.086, 6.919, 22.2], [8.753, 5.172, 23.304], [2.205, 6.924, 23.668], [3.505, 1.669, 23.3], [-0.12, 3.387, 16.155], [-0.141, 3.476, 18.244], [6.088, 10.42, 22.199], [-0.279, 8.674, 21.913], [3.927, 5.23, 18.077], [6.402, 3.47, 20.07], [5.395, 3.176, 16.267], [4.651, 0.224, 16.218], [8.753, 1.674, 23.304], [2.506, 8.661, 19.576], [-0.277, 1.678, 21.913], [2.25, 5.169, 21.715], [0.835, 6.923, 22.196], [1.094, 6.95, 20.017], [2.326, 10.421, 13.303], [-0.279, 5.173, 21.911], [8.898, 3.362, 19.715], [1.112, 8.611, 15.522], [8.897, 6.953, 19.809], [7.976, 8.162, 16.3], [6.776, 7.194, 15.128], [4.013, 2.012, 16.009], [1.292, 4.907, 14.39], [6.287, 1.661, 18.244], [9.195, 1.329, 15.447], [1.063, 1.699, 18.221], [4.934, 7.626, 13.119], [6.623, 8.326, 17.8], [5.294, 7.373, 10.623], [3.581, 10.495, 19.708], [2.171, 5.863, 12.66], [4.566, 9.96, 13.036], [1.093, 2.22, 14.162], [3.791, 1.811, 17.994], [6.755, 3.751, 14.272]]}, "run_times": ["melt and quench of 2 cells with the learned potential PET-MAD, 64 runs (163 atoms): 2,686 to 6,185 s each on 4 vCPUs (AMD EPYC).", "r²SCAN relaxation, 128 runs (163 atoms): 104 to 767 s each on 16 vCPUs (AMD EPYC, Intel Xeon).", "HSE06 single point, 4 runs (163 atoms): 394 to 766 s each on 16 vCPUs (AMD EPYC, Intel Xeon)."]}